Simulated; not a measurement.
{"formula": "Ir", "space_group": "Fm-3m", "property": "sound speeds, the Debye temperature, and rough estimates of the thermal conductivity", "method": {"name": "Christoffel's equation for sound, starting from the crystal as relaxed in PBE+D3", "program": "dft", "run_in": "PBE+D3", "by_quantity": ["Debye temperature, longitudinal speed of sound, transverse speed of sound: PBE+D3, from the elastic constants"], "in_general": "The elastic constants, from strained cells in the ground state's own method, give the speeds and the Debye temperature. Cahill's model gives the conductivity of a glass, and Slack's formula a rough one for the crystal, with no scattering calculated and the anharmonicity guessed from Poisson's ratio. In our test on 51 measured crystals, with r²SCAN's elastic constants, Slack's was typically off by a factor of 2.6, either way. The ground state's own program gives the stresses. Our own scripts fit the elastic constants to them, and apply the published formulas."}, "structure": {"cell": {"a": 3.84}, "sites": [["Ir", "4a", 0, 0, 0]], "relaxed_in": "PBE+D3", "starting_structure": "a measured one from the Crystallography Open Database"}, "values": {"longitudinal_sound_speed_of_a_polycrystal_in_km/s": 5.56, "shear_sound_speed_of_a_polycrystal_in_km/s": 3.26, "Debye_mean_of_the_sound_speeds_in_km/s": 3.6, "highest_sound_speed_in_any_direction_in_km/s": 5.77, "lowest_sound_speed_in_any_direction_in_km/s": 2.9, "acoustic_impedance_of_a_polycrystal_in_MRayl": 125.2, "Debye_temperature_from_the_elastic_constants_in_K": 444, "least_lattice_thermal_conductivity_at_300_K_by_Cahill's_model_in_W/(m_K)": 1.01, "lattice_thermal_conductivity_at_300_K_by_Slack's_formula_in_W/(m_K)": null}, "notes_on_the_results": {"notes": ["Sound, from the elastic constants by the DFT code's PBE+D3: in a polycrystal 5.56 km/s lengthwise and 3.26 in shear, from a bulk modulus of 376 GPa, a shear modulus of 240 GPa and a density of 22.54 g/cm³. Its acoustic impedance is 125.2 MRayl.", "The three waves' speeds in km/s are 5.28, 3.53 and 3.53 along a. Over all directions they range from 2.90 to 5.77.", "Debye temperature: 444 K, from a mean speed of 3.60 km/s, which is over the single crystal's directions and weights the slowest waves most.", "Cahill's model gives 1.01 W/(m K) at 300 K for the conductivity that its lattice would have as a glass, which is roughly the least that it could have.", "In PBE+D3 it is a metal, whose electrons carry and scatter heat, so Slack's estimate is left out."]}, "run_times": {"this_calculation": ["PBE+D3 relaxation in a fixed cell for the elastic constants, 2 runs (1 atom, 30×30×30 k-mesh, 1 step): 7 to 9 s each on 4 vCPUs (AMD EPYC)."]}}